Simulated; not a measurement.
{"formula": "Hf3AsN", "space_group": "Cmcm", "property": "orbital make-up of the electronic states", "method": {"name": "r²SCAN, with Löwdin's projections of the states", "program": "our DFT code", "known_error": "In our tests on 61 crystals, our DFT code and VASP agreed within 0.05 eV on a centre and 1 point on a share nine times in ten, but another choice of orbitals often changes a share by 10 to 60% of itself, and typically moves a centre by 0.1 eV, or by 0.3 for an early metal's d and 0.7 for a metal's p."}, "notes": ["Our DFT code projects the states on free atoms' orbitals, made orthogonal by Löwdin's method, and our own script averages over energy, so counts and shares are approximate.", "A shell's centre is the mean energy of the middle 80% of its filled states, over all its element's atoms, and its marks are the means around their 10% and 90% points. Its count includes its share of the bonds, so a formally empty shell has one too.", "What a shell has below the lowest energy that is counted, as in the 2s bands of N, O and F, is left out, so its count can be short.", "Energies are from the Fermi level, and states are counted down to −12 eV, or −17 for As 4s. A shell may have gaps between its marks, so its centre is a mean and needn't be a level. Weight in a distant band can pull a mark far out, and the centre too.", "Densities of states are of both spins, and are converged to about 5%, except beside narrow peaks and in dips. Those at the Fermi level are averaged over about 0.1 eV, so beside a steep edge they take in its tail.", "The rest of the states lies in shells that aren't named, such as most elements' outer s, or in no orbital, as between the atoms. Most metals' empty p shells aren't projected on, so their neighbours' counts and shares take in part of that weight.", "These states are calculated without spin–orbit coupling, which would split Hf 5d."], "structure": {"cell": {"a": 3.42, "b": 11.116, "c": 8.412}, "sites": [["Hf", "4c", 0, 0.0572, 0.25], ["Hf", "8f", 0, 0.3669, 0.0557], ["As", "4c", 0, 0.7431, 0.25], ["N", "4a", 0, 0, 0]], "relaxed_in": "r²SCAN", "starting_structure": "a calculated one from the Alexandria database"}, "values": {"filled_shells": {"Hf 5d": {"electrons_per_atom": 2.9, "centre_eV": -2.85, "lower_mark_eV": -6.3, "upper_mark_eV": -0.7}, "As 4s": {"electrons_per_atom": 1.4, "centre_eV": -12.62, "lower_mark_eV": -13.2, "upper_mark_eV": -9.6}, "As 4p": {"electrons_per_atom": 3.6, "centre_eV": -4.69, "lower_mark_eV": -6.6, "upper_mark_eV": -2.6}, "N 2p": {"electrons_per_atom": 4.1, "centre_eV": -5.5, "lower_mark_eV": -6.9, "upper_mark_eV": -4.0}}, "states_at_the_fermi_level_per_eV_per_atom": 0.28, "mean_states_per_eV_per_atom_in_ranges_from_the_fermi_level": {"−1.5 to 0 eV": 0.41, "−0.3 to 0 eV": 0.26, "0 to 0.3 eV": 0.33, "0 to 1.5 eV": 0.45}, "shares_at_the_fermi_level_percent": {"Hf 5d": 80, "As 4p": 6, "N 2p": 4, "As 4s": 1, "the rest": 9}, "states_at_the_fermi_level_per_eV_per_atom_of_its_element": {"Hf 5d": 0.37, "As 4s": 0.012, "As 4p": 0.087, "N 2p": 0.059}}, "ground_state": {"method": "r²SCAN", "program": "our DFT code", "energy_above_hull_meV_per_atom": 0, "magnetic_order": "none"}, "notes_on_the_results": {"notes": ["Within 1.5 eV of the Fermi level the density of states, per eV and atom and averaged over about 0.1 eV, is highest (0.62) at −1.40 eV. It stays above half of that from −2.38 to −0.43 eV, which reaches beyond those 1.5 eV. Within 1.5 eV of the Fermi level it is lowest (0.26) at −0.15 eV."]}, "run_times": {"this_property": ["Our DFT code, r²SCAN single point with density of states (10 atoms, 605 k-points, 3,200-point k-mesh for the density of states): 55 s on 16 vCPUs (AMD EPYC)."]}}